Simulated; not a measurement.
{"formula": "Sr2PdCuSb2", "space_group": "P-6m2", "property": "optical response and colour of a metal", "method": {"name": "r²SCAN+rVV10", "program": "dft", "known_error": "In our tests on 21 metals, its reflectance near 633 nm missed the measured one by 4 percentage points in the median, but by 19 to 28 in copper, TiN and AuAl₂, and in an earlier test by 38 in VN."}, "notes": ["The spectrum is that of independent particles, without local fields or spin–orbit coupling. The free electrons' damping isn't calculated, but taken as 0.1 eV. The transitions between bands are smeared by 0.1 eV, and their lifetimes, which would smooth peaks and dips, are left out.", "A reflectance is a flat surface's at normal incidence, and the colour is that of its mirror reflection in daylight. They and ε are means over polarisations. The film is free-standing and has that mean ε, and the sunlight is AM1.5G. The sphere is far smaller than the wavelength, and a value for a range is a mean over photon energy.", "The lowest plasmon is taken as the first energy at which ε₁ rises through zero with an ε₂ under 2, or under 5 if that zero is sharp. The strongest peak of energy loss can lie far higher."], "values": {"unscreened_plasma_energy_of_free_electrons_eV": 3.49, "least_unscreened_plasma_energy_over_polarisations_eV": 0.21, "polarisation_of_plasmon_and_onset": "across c", "lowest_plasmon_eV": 1.38, "interband_onset_eV": null, "width_of_clear_window_above_plasmon_eV": 0.0, "reflectance_percent": {"450 nm": 41, "550 nm": 41, "633 nm": 39, "650 nm": 37}, "permittivity_at_633_nm": {"ε1": 8.1, "ε2": 12}, "interband_ε2": {"0.5 eV": 10, "0.75 eV": 6.7, "1 eV": 9.9, "1.25 eV": 3.3, "1.5 eV": 7.5, "2 eV": 12, "3 eV": 8.2, "5 eV": 6.2}, "colour_CIELAB": {"L*": 69, "a*": 1, "b*": -2, "C*": 2}, "sunlight_absorbed_by_an_opaque_piece_percent": 57, "daylight_through_a_10_nm_film_percent": 38, "width_of_hyperbolic_range_eV": 0.45, "absorption_of_a_small_sphere_in_water_um2_per_um3": {"400 to 700 nm": 18, "700 to 1350 nm": 9.3}, "mean_interband_ε2_from_800_to_2500_nm": 7.4}, "structure": {"cell": {"a": 4.495, "c": 9.052}, "sites": [["Sr", "2g", 0, 0, 0.2487], ["Pd", "1c", "1/3", "2/3", 0], ["Cu", "1f", "2/3", "1/3", 0.5], ["Sb", "1d", "1/3", "2/3", 0.5], ["Sb", "1e", "2/3", "1/3", 0]], "relaxed_in": "r²SCAN+rVV10", "starting_structure": "a calculated one from the Open Quantum Materials Database"}, "ground_state": {"method": "r²SCAN+rVV10", "program": "dft", "energy_above_hull_meV_per_atom": 0, "magnetic_order": "none"}, "notes_on_the_results": {"notes": ["The free electrons' plasma energy is 3.49 eV (4.3 across c and 0.2 along c). The plasmon is given for light polarised across c, where the crystal conducts best. With the transitions between bands, the lowest plasmon lies at 1.38 eV, where that polarisation's ε₁ rises through zero and ε₂, with the free electrons' part, is 3.5. With such a loss a zero counts only if its width is under a fifth of its energy, and this one's width is 0.17 eV, which depends on the assumed damping. By axis, the lowest plasmons are: 1.38 eV across c and none under 8 eV (a zero at 4.14 eV is too damped) along c.", "Up to 8 eV, the mean ε₂ of the transitions between bands has local peaks of 11 at 0.4 eV, 13 at 0.9 eV, 12 at 2.1 eV and 8.6 at 3.9 eV. For light polarised across c, the ε₂ of the transitions between bands is already over 1 at 0.3 eV, the lowest energy that is looked at, so no onset is given. It is over 1 at the plasmon, so no clear window, in which it would stay under 1, opens there.", "At 633 nm, by axis, ε is 7.6 + 14i across c and 9.3 + 6.9i along c. Depending on the polarisation, it reflects 42% across c and 32% along c, a contrast of 10 points.", "Between 0.5 and 5 eV, a small sphere of it in water absorbs with its most prominent peak at 1.31 eV, where its cross-section for each volume is 25 μm² per μm³ and ε is −2.9 + 3.7i for the polarisation that absorbs most. By 5 eV that cross-section has risen further, to 60. The sphere's plasmon needs ε₁ near −3.5 and a small ε₂.", "From 0.3 eV, the lowest energy that is looked at, to 0.75 eV the crystal is hyperbolic: ε₁ is negative for one polarisation and positive for another, and in both larger in size than ε₂. The loss matters least at 0.30 eV, where ε is −154 + 73i across c and 11 + 0.24i along c. Its upper end is set by the negative ε₁, and just beyond it ε is −13 + 14i across c. The next widest such range is from 1.02 to 1.28 eV."]}, "run_times": {"this_property": ["r²SCAN+rVV10 single point with independent-particle optics (6 atoms, 500 k-points, 103 bands, k·p interpolation between the k-points): 69 s on 4 vCPUs (AMD EPYC)."]}}